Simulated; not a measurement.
{"formula": "Rb2CoCl4", "space_group": "Pnma", "property": "lattice thermal conductivity", "of": {"temperature_K": 600}, "method": {"name": "the phonons' Boltzmann equation by relaxation times, with three-phonon and isotope scattering but none by spins, and wave-like tunnelling between branches, on forces from r²SCAN+U+rVV10", "program": "The DFT code and phono3py 4.13, with our own scripts for the force constants", "known_error": "In our tests near 300 K, some in PBEsol, crystals that were too anharmonic for this method or had imaginary modes came out at 0.3 to 4 times the measured value."}, "notes": ["An element's sites are numbered in the order in which the structure lists them.", "Wavevectors q are in the reciprocal axes of the conventional cell.", "The remaining notes are on the crystal's structure and ground state.", "In our tests on five chlorides and bromides, the gap in r²SCAN with a U was up to 1.5 eV too narrow.", "r²SCAN+U+rVV10 can choose the wrong magnetic order, or give one to a crystal that really has none."], "caution": "Some of these results are doubtful; see the notes after them.", "values": {"conductivity_W_per_m_K": null}, "structure": {"cell": {"a": 9.249, "b": 7.089, "c": 12.511}, "sites": [["Rb", "4c", 0.019, 0.25, 0.1742], ["Rb", "4c", 0.3724, 0.25, 0.9132], ["Co", "4c", 0.2747, 0.25, 0.5755], ["Cl", "4c", 0.1839, 0.25, 0.4068], ["Cl", "4c", 0.5186, 0.25, 0.5914], ["Cl", "8d", 0.1767, -0.0064, 0.6539]], "relaxed_in": "r²SCAN+U+rVV10 (U = 2.3 eV on Co)", "starting_structure": "a measured one from the Crystallography Open Database"}, "ground_state": {"method": "r²SCAN+U+rVV10", "program": "dft", "energy_above_hull_meV_per_atom": 1, "magnetic_order": "ferrimagnetic", "kind_of_order_is_decided_in_this_method": false}, "notes_on_the_results": {"notes": ["The conductivity isn't settled, since the fitted force constants give imaginary phonons, among them one of 4i cm⁻¹ at q = (2/5, 0, 0) (in the Brillouin zone of Pnma), with 83% of its kinetic energy on Cl (44% on Cl3 and 26% on Cl1) and 14% on Rb, which may be the fit's error or a real instability.", "With the imaginary modes simply left out, phono3py gives 0.22 W/(m K) at 600 K, as a mean over directions, with principal values from 0.21 to 0.23. That is by relaxation times and tunnelling, and without four-phonon scattering. It may be far off, and counts as no value. In our test in DFT, five real crystals with modes of up to 110i cm⁻¹ came out at 0.3 to 1.9 times their measured conductivities.", "The forces are those of the ferrimagnetic state that was calculated, at 0 K. Its spins or orbitals then have less symmetry than the crystal, so the fit averages the force constants over their domains, and misses the harmonic forces by 0.1%. Heat that the spins carry is left out, and so is their scattering of phonons. That scattering would lower the lattice's part, above all where the spins are disordered. In our test at 300 K, MnF₂, MnO and MnTe, and NiO and Fe₂O₃ with a U, came out at 0.7 to 1.4 times their measured conductivities, but Cr₂O₃ at 3.4 times.", "Its harmonic spectrum, by frozen waves, leaves it unsettled whether any mode is imaginary. The lowest came out at 6i cm⁻¹ at q = (1/3, 0, 0).", "The remaining notes are on the crystal's structure and ground state.", "An atom of Co has a shortest bond of 2.26 Å, against 2.08 in the starting structure.", "The magnetic order is undecided, since the lowest states are too close to rank with confidence.", "The gap depends on the order: in r²SCAN+U+rVV10 and on the same k-points, another state, with opposed spins and no net moment, has a gap that is 0.07 eV wider."]}, "run_times": {"this_property": ["Drawing of randomly displaced supercells: 2 s on 4 vCPUs (AMD EPYC).", "r²SCAN+U+rVV10 single point, 54 runs (spin-polarised): from 21 s (84 atoms, 1 k-point) to 1.8 min (140 atoms, 2 k-points) on 16 vCPUs (AMD EPYC), summing to 47 min.", "PBEsol+U single point, 2 runs (28 atoms, 12 k-points, spin-polarised): 37 to 41 s each on 4 vCPUs (AMD EPYC).", "PBEsol+U single point (28 atoms, 48 k-points, spin-polarised): 38 s on 16 vCPUs (AMD EPYC).", "PBEsol+U search for the lowest filling of the orbitals (28 atoms, 4 k-points, spin-polarised, light settings): 88 s on 4 vCPUs (AMD EPYC).", "PBEsol+U relaxation (28 atoms, 12 k-points, spin-polarised, 5 steps): 29 s on 16 vCPUs (AMD EPYC).", "PBEsol+U single point with band energies, 3 runs (28 atoms, 48 k-points, spin-polarised): from 48 s (bands at 13 k-points) to 87 s (bands at 60 k-points) on 16 vCPUs (AMD EPYC), summing to 3.2 min.", "PBEsol+U DFPT permittivity and Born charges with their ground state (28 atoms, 24 k-points, further k-points of its own for the field's response, spin-polarised): 4.5 min on 16 vCPUs (AMD EPYC).", "phono3py, harmonic phonons, after a fit of force constants to given forces (28 atoms, 175 q-points): 2.1 min on 16 vCPUs (AMD EPYC).", "phono3py, phonon Boltzmann transport by relaxation times with three-phonon scattering, after a fit of force constants to given forces (28 atoms, 175 q-points): 4.4 min on 16 vCPUs (AMD EPYC).", "Together these used 17 vCPU-hours."]}}